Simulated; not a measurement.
{"formula": "(NH4)2Zn(H2P2O7)2·2H2O", "space_group": "P-1", "property": "band gap under pressure", "method": {"name": "r²SCAN+rVV10, from cells of slightly less and more volume with the shape and atoms relaxed, at 0 K", "program": "dft", "known_error": "In our tests of r²SCAN on nine mostly stiff crystals without moments, the gap's dE/d ln V was on average 1.0 eV from the measured one and its dE/dP 7 meV per GPa, though a soft crystal's error per GPa can be many times that."}, "notes": ["Its molecules, chains or layers are only weakly bound to one another, so the modulus, and any slope per GPa, is rough.", "The remaining notes are on the crystal's structure and ground state.", "In a crystal of molecules, the gap in r²SCAN+rVV10 was typically 35 to 45% narrower than by G₀W₀ in our tests."], "structure": {"cell": {"a": 6.951, "b": 7.183, "c": 7.731, "alpha": 79.64, "beta": 68.9, "gamma": 87.53}, "sites": [["N", "2i", 0.4219, 0.7882, 0.1952], ["H", "2i", 0.1051, 0.2084, 0.6621], ["H", "2i", 0.1236, 0.3417, 0.7996], ["H", "2i", 0.2491, 0.4753, 0.0408], ["H", "2i", 0.322, 0.8929, 0.1751], ["H", "2i", 0.3633, 0.6592, 0.1959], ["H", "2i", 0.4392, 0.7857, 0.3225], ["H", "2i", 0.4048, 0.2172, 0.4385], ["H", "2i", 0.4367, 0.1852, 0.9112], ["Zn", "1a", 0, 0, 0], ["P", "2i", 0.1463, 0.2333, 0.2713], ["P", "2i", 0.27, 0.7148, 0.7355], ["O", "2i", 0.046, 0.2348, 0.7907], ["O", "2i", 0.0955, 0.7316, 0.6413], ["O", "2i", 0.1861, 0.1104, 0.1227], ["O", "2i", 0.2092, 0.1554, 0.4358], ["O", "2i", 0.2466, 0.5177, 0.8501], ["O", "2i", 0.255, 0.4309, 0.1744], ["O", "2i", 0.2615, 0.8748, 0.8382], ["O", "2i", 0.4641, 0.7327, 0.5505]], "relaxed_in": "r²SCAN+rVV10", "starting_structure": "a measured one from the Crystallography Open Database"}, "values": {"gap_slope_with_pressure_meV_per_GPa": 82.0, "gap_slope_with_log_volume_eV": -1.84, "least_direct_gap_slope_with_log_volume_eV": -1.73, "hydrostatic_bulk_modulus_GPa": 22.5}, "ground_state": {"method": "r²SCAN+rVV10", "program": "dft", "energy_above_hull_meV_per_atom": 1, "band_gap_eV": 5.73, "magnetic_order": "none"}, "notes_on_the_results": {"notes": ["With 2% less and more volume (steps of 0.02 in ln V), and the shape and atoms relaxed, the pressure changes by +0.48 and −0.42 GPa, which is a bulk modulus of 22.5 GPa. Each 1% of volume changes a by 0.27%, b by 0.34% and c by 0.15%, and the angles too.", "The r²SCAN+rVV10 gap changes by +37 meV when squeezed and by −37 meV when stretched, so dE/d ln V is −1.84 eV and dE/dP is 82.0 meV per GPa.", "The least direct gap changes by +32 meV when squeezed and by −37 meV when stretched, so its dE/d ln V is −1.73 eV and its dE/dP is 76.7 meV per GPa.", "The remaining notes are on the crystal's structure and ground state.", "Its volume ends 5% smaller than in the measured structure from which it began. The calculation leaves out thermal and zero-point expansion."]}, "run_times": {"this_property": ["r²SCAN+rVV10 relaxation in a fixed cell, 11 runs (39 atoms, 120 k-points): from 22 s (1 step) to 83 s (7 steps) on 16 vCPUs, summing to 9.6 min.", "r²SCAN+rVV10 single point with band energies, 3 runs (39 atoms, 36 k-points, bands at 73 k-points): 10 to 28 s each on 16 vCPUs, summing to 56 s.", "Together these used 2.8 vCPU-hours."]}}